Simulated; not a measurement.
{"formula": "Zn3SnF8", "space_group": "Cm", "property": "orbital make-up of the electronic states", "method": {"name": "r²SCAN, with Löwdin's projections of the states", "program": "our DFT code", "known_error": "In our tests on 61 crystals, our DFT code and VASP agreed within 0.05 eV on a centre and 1 point on a share nine times in ten, but another choice of orbitals often changes a share by 10 to 60% of itself, and typically moves a centre by 0.1 eV, or by 0.3 for an early metal's d and 0.7 for a metal's p."}, "notes": ["Our DFT code projects the states on free atoms' orbitals, made orthogonal by Löwdin's method, and our own script averages over energy, so counts and shares are approximate.", "A shell's centre is the mean energy of the middle 80% of its filled states, over all its element's atoms, and its marks are the means around their 10% and 90% points. Its count includes its share of the bonds, so a formally empty shell has one too.", "What a shell has below the lowest energy that is counted, as in the 2s bands of N, O and F, is left out, so its count can be short.", "In our tests against measurement (in arXiv:1505.05245 and arXiv:2007.11150), r²SCAN put the d states of Zn and Cd 1.6 to 3.2 eV too high.", "Energies are from the valence-band top, and states are counted down to −12 eV, or −17 for Zn 3d and Sn 5s. A shell may have gaps between its marks, so its centre is a mean and needn't be a level. Weight in a distant band can pull a mark far out, and the centre too.", "The shares of the highest filled and the lowest empty state are means over any states that are degenerate with them. Those within 0.3 eV can differ, since a flatter band nearby can outweigh that state.", "These states are calculated without spin–orbit coupling, which would split Sn 5p.", "The remaining notes are on the crystal's structure and ground state.", "The gap of a halide in r²SCAN is typically 25 to 35% too narrow, by our tests."], "caution": "Some of these results are doubtful; see the notes after them.", "values": {"filled_shells": {"Zn 3d": {"electrons_per_atom": 10.0, "centre_eV": -3.92, "lower_mark_eV": -5.6, "upper_mark_eV": -1.9}, "Sn 5s": {"electrons_per_atom": 1.7, "centre_eV": -2.81, "lower_mark_eV": -7.7, "upper_mark_eV": -0.1}, "Sn 5p": {"electrons_per_atom": 0.8, "centre_eV": -3.26, "lower_mark_eV": -6.2, "upper_mark_eV": -0.2}, "F 2p": {"electrons_per_atom": 5.7, "centre_eV": -3.57, "lower_mark_eV": -6.0, "upper_mark_eV": -1.7}}, "shares_within_0.3_eV_of_the_valence_band_top_percent": {"Sn 5s": 44, "F 2p": 34, "Sn 5p": 14, "Zn 3d": 6, "the rest": 2}, "shares_within_0.3_eV_of_the_conduction_band_bottom_percent": {"Sn 5p": 36, "F 2p": 10, "Sn 5s": 1, "the rest": 52}, "shares_of_the_highest_filled_state_percent": {"Sn 5s": 43, "F 2p": 34, "Sn 5p": 15, "Zn 3d": 7, "the rest": 1}, "shares_of_the_lowest_empty_state_percent": {"Sn 5p": 38, "F 2p": 10, "Sn 5s": 1, "Zn 3d": 1, "the rest": 50}}, "structure": {"cell": {"a": 12.003, "b": 4.067, "c": 8.675, "beta": 118.45}, "sites": [["Zn", "2a", 0, 0, 0], ["Zn", "2a", 0.097, 0, 0.4686], ["Zn", "2a", 0.2735, 0, 0.9346], ["Sn", "2a", 0.3618, 0, 0.442], ["F", "2a", 0.0882, 0, 0.8658], ["F", "2a", 0.1112, 0, 0.2589], ["F", "2a", 0.2381, 0, 0.6892], ["F", "2a", 0.31, 0, 0.1824], ["F", "2a", 0.4692, 0, 0.9982], ["F", "2a", 0.5572, 0, 0.4784], ["F", "2a", 0.8195, 0, 0.9515], ["F", "2a", 0.9141, 0, 0.4002]], "relaxed_in": "r²SCAN", "starting_structure": "a calculated one from the Alexandria database"}, "ground_state": {"method": "r²SCAN", "program": "our DFT code", "energy_above_hull_meV_per_atom": 102, "magnetic_order": "none"}, "notes_on_the_results": {"notes": ["The rest of the states lies in shells that aren't named, such as most elements' outer s, or in no orbital, as between the atoms. At the conduction-band bottom it is so large that the named shells are a poor description. Most metals' empty p shells aren't projected on, so their neighbours' counts and shares take in part of that weight."]}, "run_times": {"this_property": ["Our DFT code, r²SCAN single point with density of states (12 atoms, 7×7×7 k-mesh, 15×15×15 k-mesh for the density of states): 93 s on 16 vCPUs (AMD EPYC)."]}}